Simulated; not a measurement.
{"formula": "BaLaAgS3", "space_group": "Cmcm", "property": "large polarons", "method": {"name": "r²SCAN+rVV10, by Fröhlich's model and Feynman's solution of it, from the band masses, the Born charges and the vibrations at Γ, with the response to a field in r²SCAN", "program": "dft", "known_error": "In our tests on six simple semiconductors and halides, the electrons' coupling lay within 20% of the value that follows from measurements in five (listed by Devreese, arXiv:cond-mat/0004497) and was half of it in CuCl (whose measured phonon we took from memory), and holes, edges of d or f bands and compounds of Pb, Bi or Po weren't tested."}, "notes": ["Masses are in electron masses, at the polar phonons' energy from each band edge, and α is the Fröhlich coupling. The model leaves out short-range forces, which can trap a carrier whatever its α.", "Here k is in the reciprocal vectors of the cell that is given.", "The remaining notes are on the crystal's structure and ground state.", "r²SCAN+rVV10 puts Cu's and Ag's filled d levels too high, so such a compound's gap is typically 0.6 to 1.1 eV too narrow, and can close."], "structure": {"cell": {"a": 4.239, "b": 13.673, "c": 10.716}, "sites": [["Ag", "4c", 0, 0.4719, 0.25], ["Ba", "4c", 0, 0.7474, 0.25], ["La", "4a", 0, 0, 0], ["S", "4c", 0, 0.0796, 0.25], ["S", "8f", 0, 0.3615, 0.0614]], "relaxed_in": "r²SCAN+rVV10", "starting_structure": "a calculated one from the Open Quantum Materials Database"}, "values": {"electron_frohlich_coupling": 2.09, "electron_polaron_binding_meV": 63, "electron_polaron_mass_m_e": 1.2, "hole_frohlich_coupling": 2.15, "hole_polaron_binding_meV": 65, "hole_polaron_mass_m_e": 1.5, "mean_longitudinal_polar_phonon_meV": 30}, "ground_state": {"method": "r²SCAN+rVV10", "program": "dft", "energy_above_hull_meV_per_atom": 0, "magnetic_order": "none"}, "notes_on_the_results": {"notes": ["ε∞ is 5.76 and ε₀ is 14.6, and 1/ε∞ − 1/ε₀, as a mean over directions, is 0.105. The longitudinal polar modes that screen most lie between 21 and 35 meV.", "Electrons, at the zone-boundary point k = (0, 1, 0): the conductivity mass is 0.81, and α uses ⟨√m⟩² = 0.83. Summed over the polar modes, α is 2.09, and with a mean phonon of 30 meV the length √(ħ/2mω) is 12.5 Å. The polaron is bound by 63.4 meV, and its mass is 1.2.", "Holes, at Γ: the conductivity mass is 0.93, and α uses ⟨√m⟩² = 0.87, over 2 bands. Summed over the polar modes, α is 2.15, and with a mean phonon of 29 meV the length √(ħ/2mω) is 12.2 Å. The polaron is bound by 65.1 meV, and its mass is 1.5. With the band's anisotropy, the coupling adds to the polaron's mass, to first order, as α = 2.44 would in a round band. The bands' mixing, which is left out, would make the polaron heavier. By direction and band, the masses run from about 0.34 to 2.5 or more, so one mass stands for them only roughly.", "Each band within 0.12 eV of an edge is calculated out to 0.4 Å⁻¹ from it, and interpolated smoothly between the calculated directions. The conductivity mass is from the carriers' mean squared speed in those bands, by Boltzmann's weights. Their kT is set to two fifths of the phonons' energy, so that a parabolic band's current would be carried at that energy.", "For the coupling and the range of masses, a band is taken as a parabola in each direction, which understates α and the polaron's mass where it flattens further out. Where it doesn't reach the phonons' energy, the parabola is fitted where it comes nearest to that, and is rough. In the coupling, a split-off band counts by its Boltzmann factor at 300 K, or is left out if it's over 0.04 eV away and flat in some direction. A polaron's mass is the conductivity mass times the factor that Feynman's whole solution gives for the ellipsoid that best fits its band."]}, "run_times": {"this_property": ["r²SCAN+rVV10 finite-difference Γ-point phonons with their ground state (12 atoms, 81 k-points): 41 s on 16 vCPUs (AMD EPYC).", "r²SCAN DFPT permittivity and Born charges with their ground state (12 atoms, 81 k-points, further k-points of its own for the field's response): 28 s on 16 vCPUs (AMD EPYC).", "r²SCAN+rVV10 single point with band energies, 2 runs (12 atoms, 48 k-points, bands at 56 k-points): 7 to 13 s each on 16 vCPUs.", "Together these used 24 vCPU-minutes."]}}